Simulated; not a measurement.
{"formula": "RuP4", "space_group": "C2/c", "property": "electric field gradients and quadrupole couplings", "method": {"name": "r²SCAN", "program": "dft", "known_error": "In our tests on 74 crystals, 83 quadrupole couplings of various elements lay typically 10% from the measured ones, and within 25% four times in five, though small ones can be far off."}, "notes": ["The gradients are for atoms at rest. Vzz is the tensor's principal value of largest size. A coupling is the size of eQVzz/h, for the isotope's tabulated quadrupole moment Q (Stone, IAEA, INDC(NDS)-0833, 2021). A site's number counts its element's sites in the structure's order."], "caution": "The crystal's structure or ground state is in some doubt; see the notes after the results.", "structure": {"cell": {"a": 5.175, "b": 10.785, "c": 11.419, "beta": 89.77}, "sites": [["Ru", "4c", 0.25, 0.25, 0], ["Ru", "4e", 0, 0.0726, 0.25], ["P", "8f", 0.044, 0.0892, 0.454], ["P", "8f", 0.066, 0.401, 0.4743], ["P", "8f", 0.1948, 0.422, 0.2851], ["P", "8f", 0.1967, 0.2652, 0.7894]], "relaxed_in": "r²SCAN", "starting_structure": "a calculated one from the Open Quantum Materials Database"}, "values": {"sites": {"Ru1": {"Vzz_1e21_V_per_m2": -6.32, "asymmetry": 0.15, "Vzz_axis": "at 89° to its shortest bond (to P)", "isotope": "101Ru", "quadrupole_coupling_size_MHz": 70.3, "highest_NQR_line_MHz": 21.0}, "Ru2": {"Vzz_1e21_V_per_m2": -5.07, "asymmetry": 0.17, "Vzz_axis": "at 75° to its shortest bond (to P)", "isotope": "101Ru", "quadrupole_coupling_size_MHz": 56.4, "highest_NQR_line_MHz": 16.8}, "P1": {"Vzz_1e21_V_per_m2": -8.89, "asymmetry": 0.58}, "P2": {"Vzz_1e21_V_per_m2": -6.7, "asymmetry": 0.42}, "P3": {"Vzz_1e21_V_per_m2": -6.47, "asymmetry": 0.36}, "P4": {"Vzz_1e21_V_per_m2": -9.0, "asymmetry": 0.67}}}, "ground_state": {"method": "r²SCAN", "program": "dft", "energy_above_hull_meV_per_atom": 21, "magnetic_order": "none"}, "notes_on_the_results": {"notes": ["By Löwdin's projections, Ru1's d orbitals hold 7.50 electrons, and dxy + dx²−y² − (dxz + dyz)/2 − dz² is −0.06, with z along the axis of Vzz; Ru2's d orbitals hold 7.51 electrons, and dxy + dx²−y² − (dxz + dyz)/2 − dz² is −0.04, with z along the axis of Vzz. These counts move charge from anions to cations, so they compare only between sites with like neighbours, and to about 0.03 electron. A positive imbalance makes Vzz more positive, but uneven p orbitals, which aren't counted, often outweigh it.", "The remaining notes are on the crystal's structure and ground state.", "The crystal lies 21 meV per atom above another structure of this formula, a measured one (COD 1534314) in space group P-1.", "At its size, the gap in r²SCAN is typically 20 to 40% too narrow, by our tests, and can be under half the real one."]}, "run_times": {"this_property": ["r²SCAN single point with electric field gradients (20 atoms, 147 k-points): 13 s on 16 vCPUs (Intel Xeon).", "r²SCAN single point (20 atoms, 147 k-points): 7 s on 16 vCPUs (AMD EPYC).", "Together these used 5.3 vCPU-minutes."]}}